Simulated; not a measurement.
{"formula": "Fe", "space_group": "Im-3m", "property": "relaxed structure and ground state", "method": {"name": "RPBE", "program": "dft", "in_general": "The crystal is relaxed with density functional theory in a plane-wave PAW code, using RPBE, a GGA functional, with spin. DFT starts from a learned potential's guess (PET-MAD or PET-OMat) where that lies near the starting structure, and from the starting structure too where the guess goes far. A few collinear magnetic orders are tried wherever a moment survives, and the relaxation keeps the starting symmetry unless such an order lowers it. All this is at 0 K, for perfectly ordered crystals, without zero-point energy, spin–orbit coupling, a Hubbard U or long-range dispersion forces."}, "structure": {"cell": {"a": 2.861}, "sites": [["Fe", "2a", 0, 0, 0]], "relaxed_in": "RPBE", "starting_structure": "a measured one from the Crystallography Open Database", "before_relaxation": {"space_group": "Im-3m", "cell": {"a": 2.865}, "sites": [["Fe", "2a", 0, 0, 0]]}}, "values": {"volume_Å3_per_atom": 11.71, "density_g_per_cm3": 7.92, "formation_energy_eV_per_atom": 0.0, "band_gap_eV": 0.0, "magnetic_order": "ferromagnetic", "net_spin_moment_μB_per_formula_unit": 2.23, "largest_atomic_spin_moment_μB": 2.29}, "measured": ["Measured at 298 K: a = 2.865 Å (Zhang and Guyot, Physics and Chemistry of Minerals, 1999; COD 9006587). The relaxed volume is 0.4% smaller."], "notes_on_the_results": {"notes": ["Relaxed Fe: space group Im-3m, 1 atom in the primitive cell, 11.71 Å³ per atom, 7.92 g/cm³", "Neighbours: Fe has 14 Fe (8 at 2.48 and 6 at 2.86 Å).", "Formation energy: 0.000 eV per atom, from ferromagnetic bcc Fe (space group Im-3m).", "Magnetism: ferromagnetic, with a net moment of 2.23 μB per formula unit (μ₀M = 2.221 T). The moments within atomic spheres, whose radii are about 0.4 of each atom's shortest bond and so grow with it, are Fe 2.29 μB.", "This is the lowest state found from nine collinear starts. On the structure relaxed from parallel spins, rougher runs with fewer k-points give the states these energies in meV per Fe, by the share of Fe–Fe pairs that are opposed: parallel, 0; 1/4 at 2.48 Å and 1/3 at 2.86 Å, +82; half at 2.48 Å and 1/3 at 2.86 Å, +177; half at 2.48 Å and all at 2.86 Å, +190; all at 2.48 Å and none at 2.86 Å (1.7 μB on Fe), +479. With each relaxed and with the full k-points, the best other state lies 66 meV per Fe higher. The best other state turns over less often than the simplest orders do, as with two layers up and two down, or unevenly, as with one spin in four. The lowest of those simplest orders lies at +223 meV per Fe in the rougher runs. The list leaves out further states, from +223 up.", "Band gap (RPBE): none, so it is a metal. The density of states at the Fermi level, averaged over about 0.1 eV, is 1.03 per eV per atom. Its spin polarisation is 51%, in favour of the majority spin."]}, "run_times": {"this_calculation": ["RPBE single point, 13 runs: from 1 s (1 atom, 17×17×17 k-mesh, light settings) to 11 s (4 atoms, 2,000 k-points, spin-polarised, light settings) on 4 vCPUs, summing to 43 s.", "RPBE relaxation, 6 runs (spin-polarised): from 9 s (1 atom, 20×20×20 k-mesh, 5 steps) to 79 s (4 atoms, 810 k-points, 8 steps) on 4 vCPUs, summing to 3.9 min.", "RPBE relaxation (4 atoms, 4,536 k-points, spin-polarised, 6 steps): 39 s on 16 vCPUs (AMD EPYC).", "RPBE single point with band energies (1 atom, 27×27×27 k-mesh, bands at 514 k-points, spin-polarised): 8 s on 4 vCPUs (Intel Xeon).", "Together these used 29 vCPU-minutes."]}}